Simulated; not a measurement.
{"formula": "MoTe2", "space_group": "P6_3/mmc", "property": "point defect", "of": {"defect": "F on Te's site"}, "method": {"name": "r²SCAN+rVV10 supercell at one k-point, searched from several starting structures in PBEsol, corrected for its size, and set against HSE06's band edges, with the energies of the states that are stable or nearly so from a larger supercell of 114 atoms", "program": "VASP 6.6.1, with our DFT code for the band edges and the permittivity, our DFT code for the search for higher spins, and pydefect 0.10.1 for the correction", "known_error": "Twenty donors' levels were 0.15 eV from measured ones on average, but the seven deeper than 0.1 eV were 0.4 off and the worst 1.4; formation energies were 0.5 eV off for Schottky and Frenkel pairs, nearly all in halides, and a like calculation of neutral oxygen vacancies was 0.8 eV off; those tests had no larger supercell."}, "notes": ["Charges from +1 to −1 were calculated, in a supercell of 54 atoms whose images lie 10.6 Å apart. There, at one mean-value k-point, away from Γ, VASP relaxed nine defect structures with PBEsol, and then, with r²SCAN+rVV10, the best at each charge that the defect held. A relaxation stops, often at its first step in the second functional, once it is predicted to gain under 4 meV more in the first or 8 meV in the second, and that gain is counted. One that runs out of steps may have up to 50 meV left. The size correction (after Kumagai and Oba) uses a static permittivity of 9 to 20 by axis.", "F₂ is taken as no richer than at 1000 K and 1 bar, and all else is at 0 K.", "Only the nearest neighbours are listed, so longer bonds may be left out.", "The remaining notes are on the crystal's structure and ground state.", "Without spin–orbit coupling, a narrow gap in r²SCAN+rVV10 of a compound of Sb, Te, Hg or Tl can be too wide as well as too narrow."], "values": {"host_band_gap_eV": 1.19, "stable_charges": [1, 0], "transition_levels": [{"charges": "+1/0", "above_valence_band_eV": 0.76, "below_conduction_band_eV": 0.43}], "formation_energy_with_fermi_level_at_valence_band_top_eV": {"+1": 1.15, "0": 1.91, "-1": 3.11}, "formation_energy_with_fermi_level_in_mid_gap_eV": 1.74, "growth_for_these_energies": {"favours_the_defect": "most", "chemical_potentials_from_elements_at_0_K_eV": {"F": -3.4, "Te": -0.36}, "in_equilibrium_with": ["solid Mo₃Te₄ from the Materials Project", "solid MoF₃ from the Materials Project"]}, "unpaired_electrons": {"+1": 0, "0": 1}, "capture_of_a_carrier": {"charge_before": 0, "captures": "hole", "zero_phonon_line_eV": 0.76, "relaxation_energy_eV": 0.38, "mean_phonon_energy_meV": 15, "huang_rhys_factor": 25.5, "classical_barrier_to_nonradiative_capture_eV": 0.1, "emission_peak_if_radiative_eV": 0.38, "emission_width_at_300_K_eV": 0.33}}, "structure": {"cell": {"a": 3.542, "c": 14.18}, "sites": [["Mo", "2c", "1/3", "2/3", 0.25], ["Te", "4f", "1/3", "2/3", 0.6234]], "relaxed_in": "r²SCAN+rVV10", "starting_structure": "a measured one from the Crystallography Open Database"}, "ground_state": {"method": "r²SCAN+rVV10", "program": "our DFT code", "energy_above_hull_meV_per_atom": 0, "magnetic_order": "none"}, "notes_on_the_results": {"notes": ["Aligned by the mean electrostatic potential, HSE06's valence-band top lies 0.22 eV below r²SCAN+rVV10's, and its conduction-band bottom 0.11 eV above r²SCAN+rVV10's, whose gap is 0.86 eV with the supercell's settings. These values leave out spin–orbit coupling, which narrows the ground state's gap by 0.02 eV. Unless it is said below, a deep level stays put while those edges move, so its depth changes by that edge's shift.", "With r²SCAN+rVV10, VASP also relaxed the states that are stable or nearly so in a larger supercell, of 114 atoms whose images lie 15.4 Å apart, and corrected them likewise. That changed their energies by −0.10 eV at +1, 0.00 eV at 0, +0.03 eV at 0 with the electron trapped and −0.03 eV at −1. The results include those changes, while the structures, the relaxation that follows a capture and any other state's energy are the first cell's. Counting from the valence-band top, the first cell alone gave (+1/0) at 0.66 eV.", "No negative state was found to be stable in the gap (though the crossing (0/−1) lies only 0.01 eV inside the conduction band).", "At a charge of +1, it has 3 Mo at 2.26 Å, where Te had 3 Mo at 2.72 Å, and lies 0.7 Å off the site. At a charge of 0, with one unpaired electron and 77% of the atoms' spin on one Mo, it has 3 Mo at 2.16 to 2.90 Å, where Te had 3 Mo at 2.72 Å, and lies 0.7 Å off the site.", "Where a closed shell's last filled and first empty orbitals lay close in energy and were at least partly localised, our DFT code relaxed it in r²SCAN+rVV10 both without spin and as a triplet, in the first supercell. For the charge of −1, where they lay 0.32 eV apart, the triplet was then relaxed in VASP too, and there it lies 0.11 eV lower than the closed shell, and so takes its place. So the spin at −1 is unsure in r²SCAN+rVV10. The spins' order may differ in the larger supercell, where they weren't compared. No state with opposed spins and no net moment was sought.", "At a charge of 0 the defect can capture a hole from the valence-band top, which frees 0.76 eV. The atoms then move, by 4.1 amu^½ Å in mass-weighted distance, and give 0.38 eV to phonons, so the emission peaks at 0.38 eV. By the forces that set off that motion, the phonons' mean energy is 15 meV, and so the Huang–Rhys factor is 26. That makes the band 0.18 eV wide at half its height in the cold, and 0.33 eV at 300 K. The two states' parabolas cross 0.10 eV up, which is the classical barrier to capture without light. Any error in HSE06's gap passes into these energies. Stiff modes rule the phonons' mean energy, so the Huang–Rhys factor is a lower bound. In our tests in GaN, this method's emission peaks were 0.15 to 0.9 eV too low."]}, "run_times": {"this_property": ["Our DFT code, r²SCAN single point, 2 runs (6 atoms): 9 s (363 k-points) and 11 s (98 k-points) on 4 vCPUs.", "Our DFT code, r²SCAN single point with band energies, 3 runs (6 atoms): from 5 s (243 k-points, bands at 14 k-points) to 10 s (243 k-points, bands at 91 k-points) on 4 vCPUs, summing to 21 s.", "Our DFT code, HSE06 single point with band energies (6 atoms, 128 k-points, bands at 3 k-points): 39 s on 16 vCPUs (AMD EPYC).", "Our DFT code, HSE06 single point (6 atoms, 128 k-points): 21 s on 16 vCPUs (AMD EPYC).", "Our DFT code, r²SCAN DFPT Γ-point phonons, permittivity and Born charges with their ground state (6 atoms, 243 k-points, 243-point k-mesh for the density and further k-points of its own for the field's response): 24 s on 16 vCPUs (AMD EPYC).", "pydefect, finite-size charge corrections, 18 runs: 2 to 5 s each on 4 vCPUs, summing to 42 s.", "Our DFT code, r²SCAN+rVV10 relaxation of a supercell's atoms, to compare its spins, 2 runs (54 atoms, 1 k-point): 75 s (2 steps) and 11 min (spin-polarised, 4 steps) on 4 vCPUs (Intel Xeon).", "Its runs, timed or not, include those on the perfect crystal, and any on an element, but not those behind its hull of competing phases."]}}